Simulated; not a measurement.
{"formula": "CdBe2Se3", "space_group": "Fdd2", "property": "point defect", "of": {"defect": "Se vacancy", "site": ["Se", "16b", 0.0033, 0.2635, 0.1389]}, "method": {"name": "DD-RSH-CAM supercell at one k-point, with the atoms held where r²SCAN left them after a search in PBEsol, and corrected for its size", "program": "VASP 6.6.1, with our DFT code for the band gap and the permittivities, and pydefect 0.10.1 for the correction", "known_error": "Seven anion vacancies' levels were 0.2 eV from measured ones on average."}, "notes": ["The remaining notes are on the crystal's structure and ground state.", "The gap in r²SCAN is typically 20 to 30% too narrow, by our tests."], "caution": "Some of these results are doubtful; see the notes after them.", "values": {"host_band_gap_eV": 3.85, "stable_charges": [2, 0, -1, -2], "further_charges_may_be_stable": true, "transition_levels": [{"charges": "+2/0", "above_valence_band_eV": 1.78, "below_conduction_band_eV": 2.07}, {"charges": "0/-1", "above_valence_band_eV": 3.15, "below_conduction_band_eV": 0.7}, {"charges": "-1/-2", "above_valence_band_eV": 3.57, "below_conduction_band_eV": 0.28}]}, "structure": {"cell": {"a": 7.817, "b": 23.376, "c": 10.769}, "sites": [["Cd", "16b", 0.0056, 0.172, 0], ["Be", "8a", 0, 0, 0.0007], ["Be", "8a", 0, 0, 0.4989], ["Be", "16b", 0.0016, 0.1649, 0.4972], ["Se", "16b", 0.0033, 0.2635, 0.1389], ["Se", "16b", 0.0268, 0.4243, 0.6218], ["Se", "16b", 0.0283, 0.082, 0.6102]], "relaxed_in": "r²SCAN", "starting_structure": "a calculated one from the Alexandria database"}, "ground_state": {"method": "r²SCAN", "program": "our DFT code", "energy_above_hull_meV_per_atom": 52, "magnetic_order": "none"}, "notes_on_the_results": {"notes": ["Charges from +2 to −4 were calculated, in a supercell of 72 atoms whose images lie 10.8 Å apart. There, at one mean-value k-point, away from Γ, VASP relaxed 26 defect structures with PBEsol, and then, with r²SCAN, the best at each charge that the defect held. A relaxation stops, often at its first step in the second functional, once it is predicted to gain under 4 meV more in the first or 8 meV in the second, and that gain is counted. One that runs out of steps may have up to 50 meV left. The size correction (after Kumagai and Oba) uses a static permittivity of 8.8 to 9.3 by axis. Of three sites it is on the one that is lowest at a charge of +2, by 0.01 and 0.16 eV in PBEsol. Its other charges were started only there, and on another site its levels may differ.", "VASP then ran DD-RSH-CAM on six of the defect's structures and on the perfect cell, with the atoms held. Those are the states that were stable in r²SCAN or might become so, and the hybrid hasn't tested any other charge. The valence-band top is the perfect cell's highest level, moved by r²SCAN's step from its k-point to the true top, and the gap of 3.8 eV is DD-RSH-CAM's by our DFT code. DD-RSH-CAM's share of exact exchange falls from 100% at short range to 17% at long range, which is the inverse of the crystal's electronic permittivity, and is half way between at 0.4 Å.", "The study in r²SCAN has these doubts. A charge more negative than −2 would be unusual for this defect, and isn't counted. A separate search, for the crystal's doping limits, found this defect lower, with a formation energy at the valence-band top of 4.32 eV at a charge of −1 and 7.28 eV at −2, though perhaps on another site. So a stable charge or a level may be missing or wrong here. Whether a charge more negative than −2 is stable isn't known, since that turns on an energy that this method can't give. The hybrid ran only on its structures, so a level beside a charge of −3 isn't settled here either.", "As the Fermi level rises through the gap, the defect's charge seems to go from +2 to 0, then −1, then −2, then −3. (+2/0) lies 1.78 eV above the valence-band top and 2.07 eV below the conduction-band bottom. It takes more than one electron at once (negative U), and there the charge +1 lies 0.15 eV higher. (0/−1) lies 3.15 eV above the valence-band top and 0.70 eV below the conduction-band bottom. (−1/−2) lies 3.57 eV above the valence-band top and 0.28 eV below the conduction-band bottom. (−2/−3) isn't settled, and came out 3.73 eV above the valence-band top and 0.12 eV below the conduction-band bottom.", "Counting from the valence-band top, the study from r²SCAN's energies, in HSE06's gap of 3.3 eV, has (+2/0) at 1.31 eV; (0/−1) at 2.73 eV; (−1/−2) at 3.18 eV; (−2/−3) at 3.29 eV. That puts (+2/0) 2.03 eV, (0/−1) 0.61 eV, (−1/−2) 0.16 eV and (−2/−3) 0.05 eV below HSE06's conduction-band bottom. Not all of that study's levels are settled.", "At a charge of +2, its 3 nearest Be (at first 2.27 to 2.33 Å away) move about 0.65 Å outwards, and its nearest Cd (at first 2.61 Å away) moves about 0.45 Å outwards. At a charge of 0, one Cd atom nearby moves 1.3 Å towards the site, and then has 3 Be at 2.88 to 3.47 Å and 3 Se at 2.97 to 3.21 Å. At a charge of −1, with one unpaired electron and 71% of the atoms' spin on two Be and one Cd, one Cd atom nearby moves 2.1 Å, into the empty site, and then has 3 Be at 2.56 to 2.74 Å. At a charge of −2, with two unpaired electrons and 76% of the atoms' spin on one Cd and three Be, one Cd atom nearby moves 2.4 Å, into the empty site, and then has 3 Be at 2.46 to 2.52 Å. At a charge of −3, with one unpaired electron and 74% of the atoms' spin on two Be and one Cd, one Cd atom nearby moves 2.6 Å, into the empty site, and then has 3 Be at 2.39 to 2.61 Å and 1 Cd at 2.86 Å, while one other Cd atom moves 1.6 Å towards the site.", "That near the conduction-band bottom, and at so high a charge, (−1/−2) and (−2/−3) may not lie in the gap at all, given the error of the correction for the cell's size. At a charge of −3 the defect has more electrons than its kind usually holds. The extra electrons may be trapped on the host's atoms beside it, and no run shows whether they would be lower if trapped far away.", "Each charge's spin was chosen at a k-point that splits degenerate levels, and in PBEsol unless another came close there, so a higher one may be the true one. At a charge of −1, −2 and −3 it has in effect become Cd on Se's site beside a vacancy of Cd. No barrier to that change was calculated, so a plain vacancy may persist, with other levels. Only the nearest neighbours are listed, so longer bonds may be left out.", "In r²SCAN another spin lay about as low at a charge of −2. The hybrid wasn't run with that spin, so such a charge may be more stable than it seems here."]}, "run_times": {"this_property": ["Our DFT code, r²SCAN DFPT permittivity and Born charges with their ground state (24 atoms, 32 k-points, further k-points of its own for the field's response): 70 s on 16 vCPUs (AMD EPYC).", "Our DFT code, RPA@r²SCAN dielectric matrix at one q-point with its ground state (24 atoms, 2 k-points, 2,052 empty bands, 150 eV screening cutoff): 96 s on 16 vCPUs (AMD EPYC).", "Our DFT code, DD-RSH-CAM single point (24 atoms, 25 k-points): 3.7 min on 16 vCPUs (AMD EPYC).", "Our DFT code, DD-RSH-CAM's screened stand-in single point with band energies (24 atoms, 25 k-points, bands at 2 k-points): 4.6 min on 16 vCPUs (AMD EPYC).", "Our DFT code, r²SCAN single point (24 atoms, 25 k-points): 26 s on 4 vCPUs (AMD EPYC).", "Our DFT code, HSE06 single point with band energies (24 atoms, 25 k-points, bands at 2 k-points): 4.1 min on 16 vCPUs (AMD EPYC).", "Our DFT code, r²SCAN single point with band energies (24 atoms, 48 k-points, bands at 4 k-points): 36 s on 4 vCPUs (AMD EPYC).", "Our DFT code, r²SCAN DFPT Γ-point phonons, permittivity and Born charges with their ground state (24 atoms, 32 k-points, further k-points of its own for the field's response): 3.4 min on 16 vCPUs (AMD EPYC).", "pydefect, finite-size charge corrections, 35 runs: 2 to 4 s each on 4 vCPUs, summing to 91 s.", "Its runs, timed or not, include those on the perfect crystal, and the semilocal search for the defect's structures."]}}